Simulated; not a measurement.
{"formula": "FeC4PH12Br4", "space_group": "F-43m", "property": "effective masses", "method": {"name": "r²SCAN+rVV10 without spin–orbit coupling or phonons, as the bare bands' conductivity masses, averaged over each edge's carriers at 300 K", "program": "The DFT code and BoltzTraP2 26.3.1", "known_error": "We have no test on magnets or on crystals of molecules or on bands as narrow as its electrons', whose masses depend strongly on the functional, and whose real carriers often hop as small polarons."}, "notes": ["The distance to the next band is the least at one k-point, among the states within 0.1 eV of the edge.", "The masses are averaged over magnetic domains.", "The moments are held in their order, which a real crystal may have lost at 300 K. Another order, even of nearly the same energy, can halve or double a heavy mass.", "The remaining notes are on the crystal's structure and ground state.", "Without a U, the gap in r²SCAN+rVV10 of a compound with moments on an open d shell can be several times too narrow.", "r²SCAN+rVV10 can choose the wrong magnetic order, or give one to a crystal that really has none."], "caution": "Some of these results are doubtful; see the notes after them.", "structure": {"cell": {"a": 10.947}, "sites": [["Fe", "4a", 0, 0, 0], ["C", "16e", 0.4058, 0.4058, 0.4058], ["P", "4b", 0.5, 0.5, 0.5], ["H", "48h", 0.1515, 0.1515, 0.4638], ["Br", "16e", 0.8763, 0.8763, 0.8763]], "relaxed_in": "r²SCAN+rVV10", "starting_structure": "a calculated one from the Materials Project"}, "values": {"electron_mass_mₑ": 20, "electron_density_of_states_mass_mₑ": 11, "effective_density_of_conduction_states_at_300_K_per_cm3": 8.9e+20, "distance_to_the_next_conduction_band_of_its_spin_eV": 0.0, "hole_mass_mₑ": 2.1, "hole_density_of_states_mass_mₑ": 5.8, "effective_density_of_valence_states_at_300_K_per_cm3": 3.5e+20, "distance_to_the_next_valence_band_of_its_spin_eV": 0.0}, "ground_state": {"method": "r²SCAN+rVV10", "program": "dft", "energy_above_hull_meV_per_atom": 0, "magnetic_order": "antiferromagnetic"}, "notes_on_the_results": {"notes": ["The gap of these bands, 1.95 eV, is well under HSE06's, 3.28, but HSE06 can overstate the gaps of such compounds, so either may be the nearer.", "The magnetic cell is twice as large as the crystal's primitive cell. That folds the bands, so the next band can be the same one, brought from another wavevector."]}, "run_times": {"this_property": ["r²SCAN+rVV10 single point with band energies, 6 runs (44 atoms, 64 k-points, spin-polarised): from 28 s (bands at 18 k-points) to 3.1 min (bands at 320 k-points) on 16 vCPUs (AMD EPYC), summing to 12 min.", "BoltzTraP2, band interpolation and Boltzmann transport (44 atoms, 22 bands, 425 irreducible k-points): 8 s on 4 vCPUs (Intel Xeon).", "Together these used 3.1 vCPU-hours."]}}